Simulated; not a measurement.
{"material": "KTaO₃/BaZr₀.₅Ge₀.₅O₃ on GdScO₃(001)", "family": "junctions of perovskite oxides", "design": {"substrate": "GdScO3", "face": "001", "first": "KTaO3", "second": "BaZr0.5Ge0.5O3"}, "junction": "KTaO₃/BaZr₀.₅Ge₀.₅O₃ on GdScO₃(001)", "structure": "perovskite", "substrate": "GdScO₃", "face": "(001)", "method": {"program": "dft", "version": "0.2.0 for most permittivities and relaxations of superlattices", "settings": "PAW at 520 eV. Each layer is relaxed in r²SCAN as a strained bulk crystal. Its band edges are those of a dielectric-dependent hybrid, which is PBE0 with its share of exact exchange set once to the inverse of the layer's electronic permittivity in r²SCAN. r²SCAN adds the shifts from a finer k-mesh and from spin–orbit coupling. The potentials at the atoms of an r²SCAN superlattice line up the two layers, whose middles are held while the interfaces relax, and the barriers are the mean of its two interfaces'."}, "check_against_measurements": {"summary": "The barrier for holes was compared with five measured junctions (Schafranek et al., 2011; Treske et al., 2015; Baniecki et al., 2017; Kim et al., 2019; Hoffmann et al., 2026), which are too few for a verdict. Two of the five are photoemission values that their authors think 0.3 and 0.4 eV too small, and two more junctions were left out since laboratories disagree. Its mean error was 0.58 eV in a value, more than the measured values' mean size of 0.34 eV, and 0.43 eV in a change between two junctions, which beats predicting no change (0.73 eV) only through one of the five. Two barriers calculated as 1.1 eV were measured as 0.16 and 0.30 eV, and one calculated as −0.54 eV as 0.15 eV. HSE06, which hadn't been chosen beforehand, did better on the same five, with 0.37 eV in a value and 0.16 eV in a change. The barrier for electrons did worse than predicting no change, with a mean error of 1.2 eV on six junctions, whose values were derived from valence offsets and gaps, or from tunnelling fits that their authors call underestimates (Kim et al., 2017 and 2019; Cho et al., 2021). Alloys and the gaps are unchecked.", "properties": {"barrier for holes": {"bar": "missed, with too few cases, an error in a change of 0.43 eV, against a bar of 0.35 and 0.73 for predicting no change, and an error in a value of 0.58 eV, against a bar of 0.17", "least_change_taken_as_resolved": "0.75 eV"}}, "failed": {"barrier for electrons": "an error in a change of 0.83 eV, against a bar of 0.13 and 0.27 for predicting no change"}}, "warnings": "An alloy is one small ordered cell, the interfaces are undoped, and the atoms don't vibrate. Whether a layer could be grown, or would relax its strain, separate or take another structure, is untested. Each bulk layer keeps a centre of inversion, so a ferroelectric is calculated unpolarised. The superlattice's free planes can polarise. In five junctions with a titanate, barring their moves in the plane changed the r²SCAN line-up by up to 0.05 eV. Relaxed in the DFT code's r²SCAN, eleven alloys' lattice constants lay from 0.1% below to 0.8% above the interpolated ones, so an alloy's strains can be out by that much. Two B cations in equal amounts are in rock-salt order, whose gap may be far from a random alloy's. The layers share an AO plane at one interface and a BO₂ plane at the other, and the barriers are the mean of the two. Those planes leave no charge even where the cations' valences differ, so any electron gas is left out.", "definitions": "The barrier for electrons is the second layer's conduction edge less the first's, and that for holes is the first's valence edge less the second's. Of the four methods, the last is the result, and the only one that the check against measurements speaks of. The substrate only sets the lattice in the plane. Strain is positive under tension, against a lattice that in an alloy is interpolated linearly between calculated ones.", "barriers_from_the_first_layer_into_the_second_eV": {"r²SCAN": {"electrons": 2.111, "holes": -0.182}, "HSE06": {"electrons": 2.139, "holes": -0.084}, "dielectric-dependent hybrid": {"electrons": 2.202, "holes": 0.034}, "that hybrid with spin–orbit coupling": {"electrons": 2.321, "holes": 0.034}}, "calculated_alignment": "between straddling and staggered, as one barrier is under 0.1 eV", "layers": [{"material": "KTaO₃", "is_an_ordered_model_of_an_alloy": false, "strains_along_the_cell_vectors_in_the_plane_percent": [-0.74, -0.74], "principal_strains_in_the_plane_percent": [-0.74, -0.74], "strain_along_the_growth_percent": 0.27, "mean_bonds_A": {"Ta–O": 1.987}, "mean_B_O_B_angles_degrees": {"in the plane": 179.9, "across the plane": 179.9}, "electronic_permittivity_r2scan": 4.89, "share_of_exact_exchange": 0.204, "orbitals_of_the_edges_r2scan": {"valence": {"O 2p": 1.0}, "conduction": {"Ta 5d": 1.0}}, "gap_eV": {"r²SCAN": 2.647, "HSE06": 3.602, "dielectric-dependent hybrid": 3.945, "that hybrid with spin–orbit coupling": 3.798}, "structure_before_relaxing_A": {"symbols": ["O", "O", "O", "O", "O", "O", "O", "O", "O", "O", "O", "O", "Ta", "Ta", "Ta", "Ta", "K", "K", "K", "K"], "cell": [[5.601, 0.0, 0.0], [0.0, 5.601, 0.0], [0.0, 0.0, 8.01585]], "positions": [[1.260225, 1.540275, -0.200406], [4.060725, 1.260225, 0.200406], [1.540275, 4.340775, -0.200406], [4.340775, 4.060725, 0.200406], [0.280036, 0.0, 2.003962], [2.520464, 2.8005, 2.003962], [1.260225, 1.540275, 4.208331], [4.060725, 1.260225, 3.807518], [1.540275, 4.340775, 4.208331], [4.340775, 4.060725, 3.807518], [-0.280036, 0.0, 6.011887], [3.080536, 2.8005, 6.011887], [0.0, 0.0, 0.0], [2.8005, 2.8005, 0.0], [0.0, 0.0, 4.007925], [2.8005, 2.8005, 4.007925], [2.8005, 0.0, 2.003962], [0.0, 2.8005, 2.003962], [2.8005, 0.0, 6.011887], [0.0, 2.8005, 6.011887]]}, "structure_after_relaxing_A": {"symbols": ["O", "O", "O", "O", "O", "O", "O", "O", "O", "O", "O", "O", "Ta", "Ta", "Ta", "Ta", "K", "K", "K", "K"], "cell": [[5.601, 0.0, 0.0], [0.0, 5.601, 0.0], [0.0, 0.0, 8.001545]], "positions": [[1.399723, 1.40077, 8.000824], [4.200223, 1.39973, 0.000721], [1.400777, 4.20127, 8.000824], [4.201277, 4.20023, 0.000721], [0.00093, 0.000111, 2.000386], [2.79957, 2.800611, 2.000386], [1.399723, 1.40077, 4.001493], [4.200223, 1.39973, 4.000052], [1.400777, 4.20127, 4.001493], [4.201277, 4.20023, 4.000052], [5.60007, -0.000111, 6.001159], [2.80143, 2.800389, 6.001159], [0.0, 0.0, 0.0], [2.8005, 2.8005, 0.0], [0.0, 0.0, 4.000772], [2.8005, 2.8005, 4.000772], [2.80058, -1e-06, 2.000386], [-8e-05, 2.800499, 2.000386], [2.80042, 1e-06, 6.001159], [8e-05, 2.800501, 6.001159]]}}, {"material": "BaZr₀.₅Ge₀.₅O₃", "is_an_ordered_model_of_an_alloy": true, "strains_along_the_cell_vectors_in_the_plane_percent": [-2.49, -2.49], "principal_strains_in_the_plane_percent": [-2.49, -2.49], "strain_along_the_growth_percent": 1.28, "mean_bonds_A": {"Zr–O": 2.091, "Ge–O": 1.92}, "mean_B_O_B_angles_degrees": {"in the plane": 180.0, "across the plane": 180.0}, "electronic_permittivity_r2scan": 4.45, "share_of_exact_exchange": 0.225, "orbitals_of_the_edges_r2scan": {"valence": {"O 2p": 1.0}, "conduction": {"O 2p": 0.157, "Zr 4d": 0.84}}, "gap_eV": {"r²SCAN": 4.576, "HSE06": 5.657, "dielectric-dependent hybrid": 6.18, "that hybrid with spin–orbit coupling": 6.153}, "structure_before_relaxing_A": {"symbols": ["O", "O", "O", "O", "O", "O", "O", "O", "O", "O", "O", "O", "Zr", "Ge", "Ge", "Zr", "Ba", "Ba", "Ba", "Ba"], "cell": [[5.601, 0.0, 0.0], [0.0, 5.601, 0.0], [0.0, 0.0, 8.246806]], "positions": [[1.260225, 1.540275, -0.206176], [4.060725, 1.260225, 0.206176], [1.540275, 4.340775, -0.206176], [4.340775, 4.060725, 0.206176], [0.280042, 0.0, 2.061701], [2.520458, 2.8005, 2.061701], [1.260225, 1.540275, 4.329579], [4.060725, 1.260225, 3.917227], [1.540275, 4.340775, 4.329579], [4.340775, 4.060725, 3.917227], [-0.280042, 0.0, 6.185104], [3.080542, 2.8005, 6.185104], [0.0, 0.0, 0.0], [2.8005, 2.8005, 0.0], [0.0, 0.0, 4.123403], [2.8005, 2.8005, 4.123403], [2.8005, 0.0, 2.061701], [0.0, 2.8005, 2.061701], [2.8005, 0.0, 6.185104], [0.0, 2.8005, 6.185104]]}, "structure_after_relaxing_A": {"symbols": ["O", "O", "O", "O", "O", "O", "O", "O", "O", "O", "O", "O", "Zr", "Ge", "Ge", "Zr", "Ba", "Ba", "Ba", "Ba"], "cell": [[5.601, 0.0, 0.0], [0.0, 5.601, 0.0], [-0.000102, 0.0, 8.226942]], "positions": [[1.465536, 1.465665, 8.226929], [4.135338, 1.465641, 1.2e-05], [1.46556, 4.135359, 8.22693], [4.135362, 4.135335, 1.3e-05], [-1.6e-05, -5e-06, 2.128478], [2.800465, 2.800495, 1.984993], [1.334787, 1.334859, 4.113482], [4.266087, 1.334835, 4.113458], [1.334811, 4.266165, 4.113484], [4.266111, 4.266141, 4.113459], [5.600914, 5e-06, 6.098464], [2.800433, 2.800505, 6.241948], [0.0, 0.0, -0.0], [2.8005, 2.8005, 0.0], [-5.1e-05, 0.0, 4.113471], [2.800449, 2.8005, 4.113471], [2.800481, 1.2e-05, 2.056734], [-3.2e-05, 2.800512, 2.056737], [2.800417, -1.2e-05, 6.170208], [-7e-05, 2.800488, 6.170205]]}}], "superlattice": {"thicknesses_A": {"BaZr₀.₅Ge₀.₅O₃": 22.6, "KTaO₃": 26.0}, "atoms_held": [1, 3, 6, 8, 11, 14, 17, 20, 23, 26, 29, 31, 34, 36, 39, 42, 45, 48, 51, 53, 56, 59, 63, 66, 70, 73, 76, 79, 82, 85, 89, 92, 95, 98, 102, 105, 108, 111, 115, 118], "structure_before_relaxing_A": {"symbols": ["O", "O", "O", "O", "O", "O", "O", "O", "O", "O", "O", "O", "O", "O", "O", "O", "O", "O", "O", "O", "O", "O", "O", "O", "O", "O", "O", "O", "O", "O", "O", "O", "O", "Zr", "Zr", "Zr", "Ge", "Ge", "Ge", "Ge", "Ge", "Zr", "Zr", "Zr", "Ba", "Ba", "Ba", "Ba", "Ba", "Ba", "Ba", "Ba", "Ba", "Ba", "Ba", "O", "O", "O", "O", "O", "O", "O", "O", "O", "O", "O", "O", "O", "O", "O", "O", "O", "O", "O", "O", "O", "O", "O", "O", "O", "O", "O", "O", "O", "O", "O", "O", "O", "O", "O", "O", "O", "O", "O", "Ta", "Ta", "Ta", "Ta", "Ta", "Ta", "Ta", "Ta", "Ta", "Ta", "Ta", "Ta", "Ta", "K", "K", "K", "K", "K", "K", "K", "K", "K", "K", "K", "K", "K"], "cell": [[5.601, 0.0, 0.0], [0.0, 5.601, 0.0], [-0.00028, 0.0, 48.629112]], "positions": [[1.465358, 1.465665, 48.629099], [1.465536, 1.465665, 8.226929], [1.465434, 1.465665, 16.453871], [4.135236, 1.465641, 8.226954], [4.135134, 1.465641, 16.453896], [1.465382, 4.135359, 48.6291], [1.46556, 4.135359, 8.22693], [1.465458, 4.135359, 16.453872], [4.13526, 4.135335, 8.226955], [4.135158, 4.135335, 16.453897], [5.600984, 5.600995, 2.128478], [5.600882, 5.600995, 10.35542], [5.60078, 5.600995, 18.582362], [2.800465, 2.800495, 1.984993], [2.800363, 2.800495, 10.211935], [2.800261, 2.800495, 18.438877], [1.334787, 1.334859, 4.113482], [1.334685, 1.334859, 12.340424], [1.334583, 1.334859, 20.567366], [4.266087, 1.334835, 4.113458], [4.265985, 1.334835, 12.3404], [4.265883, 1.334835, 20.567342], [1.334811, 4.266165, 4.113484], [1.334709, 4.266165, 12.340426], [1.334607, 4.266165, 20.567368], [4.266111, 4.266141, 4.113459], [4.266009, 4.266141, 12.340401], [4.265907, 4.266141, 20.567343], [5.600914, 5e-06, 6.098464], [5.600812, 5e-06, 14.325406], [2.800433, 2.800505, 6.241948], [2.800331, 2.800505, 14.46889], [2.800229, 2.800505, 22.695832], [0.0, -0.0, 0.0], [5.600898, -0.0, 8.226942], [5.600796, -0.0, 16.453884], [2.800398, 2.8005, 8.226942], [2.800296, 2.8005, 16.453884], [5.600949, -0.0, 4.113471], [5.600847, -0.0, 12.340413], [5.600745, -0.0, 20.567355], [2.800449, 2.8005, 4.113471], [2.800347, 2.8005, 12.340413], [2.800245, 2.8005, 20.567355], [2.800481, 1.2e-05, 2.056734], [2.800379, 1.2e-05, 10.283676], [2.800277, 1.2e-05, 18.510618], [5.600968, 2.800512, 2.056737], [5.600866, 2.800512, 10.283679], [5.600764, 2.800512, 18.510621], [2.800417, 5.600988, 6.170208], [2.800315, 5.600988, 14.39715], [5.60093, 2.800488, 6.170205], [5.600828, 2.800488, 14.397147], [5.600726, 2.800488, 22.624089], [1.399443, 1.40077, 24.623756], [1.399443, 1.40077, 32.625301], [1.399443, 1.40077, 40.626846], [4.199943, 1.39973, 24.625198], [4.199943, 1.39973, 32.626743], [4.199943, 1.39973, 40.628288], [4.200223, 1.39973, 0.000721], [1.400497, 4.20127, 24.623756], [1.400497, 4.20127, 32.625301], [1.400497, 4.20127, 40.626846], [4.200997, 4.20023, 24.625198], [4.200997, 4.20023, 32.626743], [4.200997, 4.20023, 40.628288], [4.201277, 4.20023, 0.000721], [0.000649, 0.000111, 26.624863], [0.000649, 0.000111, 34.626408], [0.000649, 0.000111, 42.627953], [2.79929, 2.800611, 26.624863], [2.79929, 2.800611, 34.626408], [2.79929, 2.800611, 42.627953], [1.399443, 1.40077, 28.62597], [1.399443, 1.40077, 36.627515], [1.399443, 1.40077, 44.62906], [4.199943, 1.39973, 28.624529], [4.199943, 1.39973, 36.626074], [4.199943, 1.39973, 44.627619], [1.400497, 4.20127, 28.62597], [1.400497, 4.20127, 36.627515], [1.400497, 4.20127, 44.62906], [4.200997, 4.20023, 28.624529], [4.200997, 4.20023, 36.626074], [4.200997, 4.20023, 44.627619], [5.59979, 5.600889, 22.624091], [5.59979, 5.600889, 30.625636], [5.599789, 5.600889, 38.627181], [5.59979, 5.600889, 46.628726], [2.801149, 2.800389, 30.625636], [2.801149, 2.800389, 38.627181], [2.801149, 2.800389, 46.628726], [5.60072, -0.0, 24.624477], [5.60072, -0.0, 32.626022], [5.60072, -0.0, 40.627567], [2.80022, 2.8005, 24.624477], [2.80022, 2.8005, 32.626022], [2.80022, 2.8005, 40.627567], [2.8005, 2.8005, 0.0], [5.60072, -0.0, 28.625249], [5.60072, -0.0, 36.626794], [5.60072, -0.0, 44.628339], [2.80022, 2.8005, 28.625249], [2.80022, 2.8005, 36.626794], [2.80022, 2.8005, 44.628339], [2.8003, 5.600999, 26.624863], [2.8003, 5.600999, 34.626408], [2.800299, 5.600999, 42.627953], [5.60064, 2.800499, 26.624863], [5.60064, 2.800499, 34.626408], [5.60064, 2.800499, 42.627953], [2.80014, 1e-06, 22.624091], [2.80014, 1e-06, 30.625636], [2.80014, 1e-06, 38.627181], [2.80014, 1e-06, 46.628726], [5.6008, 2.800501, 30.625636], [-0.000201, 2.800501, 38.627181], [-0.000201, 2.800501, 46.628726]]}, "structure_after_relaxing_A": {"symbols": ["O", "O", "O", "O", "O", "O", "O", "O", "O", "O", "O", "O", "O", "O", "O", "O", "O", "O", "O", "O", "O", "O", "O", "O", "O", "O", "O", "O", "O", "O", "O", "O", "O", "Zr", "Zr", "Zr", "Ge", "Ge", "Ge", "Ge", "Ge", "Zr", "Zr", "Zr", "Ba", "Ba", "Ba", "Ba", "Ba", "Ba", "Ba", "Ba", "Ba", "Ba", "Ba", "O", "O", "O", "O", "O", "O", "O", "O", "O", "O", "O", "O", "O", "O", "O", "O", "O", "O", "O", "O", "O", "O", "O", "O", "O", "O", "O", "O", "O", "O", "O", "O", "O", "O", "O", "O", "O", "O", "O", "Ta", "Ta", "Ta", "Ta", "Ta", "Ta", "Ta", "Ta", "Ta", "Ta", "Ta", "Ta", "Ta", "K", "K", "K", "K", "K", "K", "K", "K", "K", "K", "K", "K", "K"], "cell": [[5.601, 0.0, 0.0], [0.0, 5.601, 0.0], [-0.00028, 0.0, 48.629112]], "positions": [[1.437652, 1.432045, 48.719767], [1.465536, 1.465665, 8.226929], [1.465687, 1.464986, 16.447582], [4.135236, 1.465641, 8.226954], [4.134938, 1.46499, 16.447596], [1.431895, 4.16238, 48.719817], [1.46556, 4.135359, 8.22693], [1.465697, 4.136005, 16.447597], [4.13526, 4.135335, 8.226955], [4.134938, 4.135995, 16.447587], [5.600531, 5.600605, 2.183749], [5.600882, 5.600995, 10.35542], [5.600781, 5.600964, 18.565596], [2.799485, 2.800086, 2.055834], [2.800363, 2.800495, 10.211935], [2.800304, 2.800471, 18.42753], [1.335668, 1.336443, 4.154541], [1.334685, 1.334859, 12.340424], [1.32035, 1.339234, 20.551104], [4.263909, 1.335875, 4.154311], [4.265985, 1.334835, 12.3404], [4.280262, 1.339239, 20.551116], [1.336241, 4.264672, 4.154557], [1.334709, 4.266165, 12.340426], [1.320338, 4.261692, 20.551102], [4.264471, 4.26409, 4.154309], [4.266009, 4.266141, 12.340401], [4.280253, 4.261687, 20.551119], [5.600686, -0.000133, 6.116255], [5.600812, 5e-06, 14.325406], [2.800394, 2.800409, 6.275466], [2.800331, 2.800505, 14.46889], [2.80032, 2.800424, 22.676394], [-0.00057, -0.000462, 0.001732], [5.600898, 0.0, 8.226942], [5.600818, -1.4e-05, 16.440365], [2.800398, 2.8005, 8.226942], [2.800308, 2.800491, 16.445675], [5.600553, -0.000232, 4.135792], [5.600847, 0.0, 12.340413], [5.600792, -3.7e-05, 20.509776], [2.800034, 2.800256, 4.166402], [2.800347, 2.8005, 12.340413], [2.800271, 2.800463, 20.544559], [2.799882, -0.000289, 2.126151], [2.800379, 1.2e-05, 10.283676], [2.800291, -3.2e-05, 18.517303], [5.600459, 2.800197, 2.126151], [5.600866, 2.800512, 10.283679], [5.600803, 2.800471, 18.491476], [2.800163, 5.60089, 6.194173], [2.800315, 5.600988, 14.39715], [5.600843, 2.800387, 6.194177], [5.600828, 2.800488, 14.397147], [5.600833, 2.800475, 22.530435], [1.390649, 1.411539, 24.634879], [1.399443, 1.40077, 32.625301], [1.401795, 1.401769, 40.615508], [4.20989, 1.411437, 24.634947], [4.199943, 1.39973, 32.626743], [4.198832, 1.401897, 40.616151], [4.168039, 1.438113, 0.091158], [1.39073, 4.1894, 24.634828], [1.400497, 4.20127, 32.625301], [1.401728, 4.198831, 40.615462], [4.210017, 4.189312, 24.63492], [4.200997, 4.20023, 32.626743], [4.198738, 4.198875, 40.616079], [4.162168, 4.167936, 0.091161], [-9.7e-05, -7.3e-05, 26.636307], [0.000649, 0.000111, 34.626408], [0.000132, -0.000353, 42.597962], [2.800202, 2.800461, 26.642628], [2.79929, 2.800611, 34.626408], [2.800112, 2.800225, 42.608178], [1.401447, 1.401232, 28.635674], [1.399443, 1.40077, 36.627515], [1.402874, 1.404328, 44.596838], [4.198914, 1.401055, 28.635331], [4.199943, 1.39973, 36.626074], [4.196004, 1.402698, 44.59671], [1.40161, 4.199746, 28.635702], [1.400497, 4.20127, 36.627515], [1.404681, 4.197673, 44.596894], [4.199149, 4.199538, 28.635344], [4.200997, 4.20023, 36.626074], [4.197838, 4.195679, 44.59673], [5.600827, 5.60098, 22.649841], [5.600242, 5.600975, 30.631359], [5.599789, 5.600889, 38.627181], [5.600557, 5.60067, 46.554937], [2.800759, 2.800455, 30.633031], [2.801149, 2.800389, 38.627181], [2.800516, 2.800167, 46.609888], [5.600865, -3.9e-05, 24.593837], [5.60072, 0.0, 32.626022], [5.600364, -9.6e-05, 40.62451], [2.800351, 2.800451, 24.660101], [2.80022, 2.8005, 32.626022], [2.800002, 2.800412, 40.601895], [2.799896, 2.800065, -0.070286], [5.600702, -0.00011, 28.617744], [5.60072, 0.0, 36.626794], [5.600554, -0.000564, 44.615927], [2.800269, 2.800391, 28.647211], [2.80022, 2.8005, 36.626794], [2.800073, 2.799965, 44.567846], [2.800259, 5.60089, 26.640283], [2.8003, 5.600999, 34.626408], [2.799842, 5.600638, 42.602582], [5.60082, 2.800402, 26.655027], [5.60064, 2.800499, 34.626408], [5.600495, 2.800174, 42.602614], [2.800337, -2e-05, 22.536515], [2.800201, -5.3e-05, 30.631158], [2.80014, 1e-06, 38.627181], [2.800106, -0.000494, 46.595384], [5.600758, 2.800446, 30.631644], [-0.000201, 2.800501, 38.627181], [-0.000226, 2.79998, 46.595374]]}}, "run_times": ["r²SCAN relaxation of a strained layer in the DFT code, 4 runs (20 atoms): 23 to 65 s each on 16 vCPUs (AMD EPYC, Intel Xeon).", "r²SCAN bands and permittivity of a strained layer in the DFT code (20 atoms): 56 s on 16 vCPUs (AMD EPYC).", "r²SCAN, HSE06, dielectric-dependent hybrid and spin–orbit levels of a strained layer in the DFT code, 2 runs (20 atoms): 83 to 218 s each on 16 vCPUs (AMD EPYC, Intel Xeon).", "r²SCAN bands and permittivity of a strained layer in the DFT code (20 atoms): 529 s on 16 vCPUs (Intel Xeon).", "r²SCAN relaxation of the superlattice (120 atoms): 220 s on 16 vCPUs (Intel Xeon)."]}